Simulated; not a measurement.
{"formula": "RhIrAsO6", "space_group": "P-31c", "property": "magnetic ground state among collinear orders", "method": {"name": "r²SCAN", "program": "The DFT code, and the DFT code for spin–orbit coupling, in r²SCAN's locally collinear form", "known_error": "On oxides and halides that come out as metals without a U in our tests, it told rightly whether a magnet has a net moment or is an antiferromagnet in 25 of 44, and gave moments to 32 of 38 that have no magnetic order. Its competing phases and elements may have used any of our builds. Put on one zero, their energies agreed within 0.13 meV per atom in nine of ten, but about one magnetic run in fifty ended in another state."}, "notes": ["The moments are spins alone, and a site's is that within a sphere whose radius is about 0.4 of its atom's shortest bond. That holds only a third to three quarters of a 4d or 5d ion's spin.", "The values with spin–orbit coupling rest on a further run, with no atom moved and the spins started along c. All the others leave it out.", "Without a U, r²SCAN can turn an insulating oxide or halide with moments into a metal.", "The magnetic orders were compared without spin–orbit coupling, which is strong on Ir, and can change which is lowest.", "r²SCAN can give a metal moments that are too large, or that the real one lacks, and can choose the wrong order."], "caution": "Some of these results are doubtful; see the notes after them.", "structure": {"cell": {"a": 4.987, "c": 8.445}, "sites": [["Rh", "2b", 0, 0, 0], ["Ir", "2c", "1/3", "2/3", 0.25], ["As", "2d", "2/3", "1/3", 0.25], ["O", "12i", 0.0189, 0.3599, 0.6294]], "relaxed_in": "r²SCAN", "starting_structure": "a calculated one from the Alexandria database"}, "values": {"magnetic_order": "ferromagnetic", "kind_of_order_is_decided_in_this_method": true, "net_moment_μB_per_formula_unit": 0.96, "magnetisation_T": 0.12, "site_moments_μB": {"Rh": 0.08, "Ir": 0.34, "O": 0.06}, "spin_polarisation_at_fermi_level_percent": -73, "with_spin_orbit": {"sizes_of_spin_moments_μB": {"Ir": 0.19}, "net_spin_moment_μB_per_formula_unit": 0.52}, "without_it_on_the_same_k_points": {"sizes_of_spin_moments_μB": {"Ir": 0.35}, "net_spin_moment_μB_per_formula_unit": 0.97}, "list_of_orders": [{"order": "parallel spins", "energy_meV_per_magnetic_atom": 0}, {"order": "spins opposed in none of the Ir–Ir pairs at 4.99 Å and half at 5.11 Å", "energy_meV_per_magnetic_atom": 8.1}, {"order": "spins opposed in none of the Ir–Ir pairs at 4.99 Å and all at 5.11 Å", "energy_meV_per_magnetic_atom": 12.0}, {"order": "spins opposed in 2/3 of the Ir–Ir pairs at 4.99 Å and 2/3 at 5.11 Å (0.2 μB on Ir)", "energy_meV_per_magnetic_atom": 14.7}]}, "ground_state": {"method": "r²SCAN", "program": "The DFT code, and the DFT code for spin–orbit coupling, in r²SCAN's locally collinear form", "energy_above_hull_meV_per_atom": 81}, "notes_on_the_results": {"notes": ["By their coarse meshes of k-points, the list's energies can be several meV off.", "The polarisation is averaged over about 0.1 eV, and is negative since it favours the minority spin.", "This is the lowest state found from 14 collinear starts. The list's distances and energies, per Ir, are from rougher runs with fewer k-points, on the structure relaxed from parallel spins. With the full k-points, and relaxed only where that promised a gain, the best other state lies 7.2 meV per Ir higher. The list leaves out further states, from +14.7 up.", "It isn't a half-metal: the majority spin has a gap of 0.68 eV, but the Fermi level lies 0.08 eV below it.", "The run with the coupling was started afresh, and also from larger moments. The starts ended within 0.1 meV per atom of each other, and the first is given.", "With spin–orbit coupling, Ir's spin density can point many ways within each atom, and r²SCAN has no unique form for that. The run with it takes the locally collinear form, which follows the spin's direction at each point. The gap and Ir's spin can depend strongly on that choice, and on the code. The projected form, which is the DFT code's default and takes only the spin along one axis, tends to give narrower gaps, and the multicollinear form wider ones. None is known to be the most accurate.", "The integral of the spin density's size, whatever its direction, is 0.77 μB per formula unit with the coupling and 1.03 without it."]}}